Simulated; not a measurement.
{"formula": "BiGaSeO6", "space_group": "P-31c", "property": "phonon spectrum", "method": {"name": "harmonic phonons by finite displacements in r²SCAN", "program": "The DFT code for the forces and phonopy 4.13 for the interpolation, with our own scripts for the force constants and sums", "known_error": "In our tests of r²SCAN on insulators without moments, the highest optical frequency at Γ, without any longitudinal shift, was typically 1.3% from the measured one (91 crystals) and the entropy at 298 K 1.2% (62), with nine in ten within about 6 and 4%, but one soft polar mode was 30% too low."}, "notes": ["The force constants are from frozen waves at 4 distinct wavevectors, on a superlattice that is at least 10 Å across.", "The LO–TO splitting is from Born charges and ε∞ found by perturbation theory with r²SCAN.", "The sums over the modes are given whether or not the crystal survives to each temperature, and leave out anharmonicity and thermal expansion.", "An instability between the calculated wavevectors could be missed, as could a weak one to a uniform strain.", "The Debye temperature is that of a Debye spectrum with the same mean frequency, and can lie far from the usual one, which rests on the sound waves.", "The dispersion's lines are in the reciprocal axes of the conventional cell, and run from Γ up to the wave that doubles the primitive cell. A point with * is interpolated, which is least sure for the lowest branches, and can make a real mode imaginary. At ζ = 0 the longitudinal modes have their shift for that direction.", "The vibrations are calculated without spin–orbit coupling, which can shift them with such heavy atoms.", "The remaining notes are on the crystal's structure and ground state.", "With spin–orbit coupling a gap in r²SCAN is usually too narrow, so it needn't be nearer the real one than the gap without."], "values": {"has_imaginary_modes": false, "highest_frequency_cm-1": 716, "optical_frequencies_at_gamma_cm-1": [74, 74, 97, 103, 103, 105, 105, 140, 154, 164, 170, 209, 209, 237, 237, 267, 302, 302, 311, 311, 334, 335, 349, 349, 365, 372, 372, 436, 436, 468, 468, 471, 471, 496, 520, 520, 521, 521, 566, 566, 577, 591, 636, 640, 651, 651, 684, 684, 690, 700, 711], "frequencies_at_zone_boundary_cm-1": {"M": [42, 65, 73, 74, 85, 85, 94, 96, 123, 127, 143, 159, 215, 216, 223, 227, 236, 243, 251, 255, 283, 292, 301, 308, 317, 318, 364, 384, 392, 396, 468, 470, 473, 476, 490, 493, 498, 519, 537, 541, 572, 580, 586, 589, 600, 605, 606, 655, 666, 670, 688, 692, 700, 704], "A": [51, 51, 51, 51, 86, 86, 107, 107, 107, 107, 166, 166, 172, 172, 224, 224, 224, 224, 307, 307, 307, 307, 314, 314, 357, 357, 364, 364, 364, 364, 453, 453, 453, 453, 494, 494, 494, 494, 540, 540, 540, 540, 580, 580, 638, 638, 671, 671, 671, 671, 694, 694, 709, 709], "L": [70, 70, 75, 75, 80, 80, 93, 93, 134, 134, 146, 146, 214, 214, 225, 225, 245, 245, 270, 270, 279, 279, 305, 305, 316, 316, 375, 375, 395, 395, 470, 470, 481, 481, 502, 502, 507, 507, 546, 546, 559, 559, 578, 578, 592, 592, 640, 640, 672, 672, 695, 695, 697, 697]}, "dispersion_cm-1": {"(ζ, 0, 0)": {"ζ = 0": [0, 0, 0, 74, 75, 97, 103, 103, 105, 140, 141, 154, 164, 170, 209, 210, 237, 237, 267, 302, 311, 311, 319, 334, 335, 349, 355, 365, 372, 372, 436, 463, 468, 471, 471, 496, 511, 520, 520, 521, 566, 566, 577, 591, 636, 640, 649, 651, 684, 684, 686, 690, 700, 711], "ζ = 1/4*": [40, 59, 66, 77, 94, 95, 103, 108, 113, 124, 157, 160, 162, 166, 216, 220, 222, 236, 276, 301, 303, 306, 311, 320, 324, 344, 363, 372, 377, 383, 455, 467, 470, 481, 484, 505, 505, 512, 515, 533, 549, 561, 575, 594, 608, 621, 640, 662, 670, 673, 688, 697, 702, 714], "ζ = 1/2": [42, 65, 73, 74, 85, 85, 94, 96, 123, 127, 143, 159, 215, 216, 223, 227, 236, 243, 251, 255, 283, 292, 301, 308, 317, 318, 364, 384, 392, 396, 468, 470, 473, 476, 490, 493, 498, 519, 537, 541, 572, 580, 586, 589, 600, 605, 606, 655, 666, 670, 688, 692, 700, 704]}, "(ζ, ζ, 0)": {"ζ = 0": [0, 0, 0, 74, 75, 97, 103, 103, 105, 140, 141, 154, 164, 170, 209, 210, 237, 237, 267, 302, 311, 311, 319, 334, 335, 349, 355, 365, 372, 372, 436, 463, 468, 471, 471, 496, 511, 520, 520, 521, 566, 566, 577, 591, 636, 640, 649, 651, 684, 684, 686, 690, 700, 711], "ζ = 1/3*": [68, 68, 74, 78, 80, 80, 123, 123, 140, 140, 144, 150, 207, 207, 208, 214, 234, 234, 274, 274, 287, 287, 297, 316, 316, 317, 366, 366, 398, 405, 469, 477, 482, 482, 498, 498, 506, 508, 515, 548, 548, 567, 567, 600, 600, 600, 625, 625, 676, 676, 685, 699, 699, 703], "ζ = 1/2": [42, 65, 73, 74, 85, 85, 94, 96, 123, 127, 143, 159, 215, 216, 223, 227, 236, 243, 251, 255, 283, 292, 301, 308, 317, 318, 364, 384, 392, 396, 468, 470, 473, 476, 490, 493, 498, 519, 537, 541, 572, 580, 586, 589, 600, 605, 606, 655, 666, 670, 688, 692, 700, 704]}, "(0, 0, ζ)": {"ζ = 0": [0, 0, 0, 74, 74, 103, 103, 105, 105, 140, 154, 159, 170, 176, 209, 209, 237, 237, 302, 302, 309, 311, 311, 334, 335, 349, 349, 365, 372, 372, 436, 436, 468, 468, 471, 471, 520, 520, 521, 521, 566, 566, 577, 584, 636, 640, 651, 651, 684, 684, 690, 700, 704, 711], "ζ = 1/4*": [27, 27, 45, 67, 67, 105, 105, 106, 106, 120, 161, 165, 169, 175, 214, 214, 233, 233, 304, 304, 310, 310, 310, 323, 347, 354, 354, 363, 370, 370, 442, 442, 462, 462, 478, 478, 510, 510, 529, 529, 556, 556, 578, 583, 637, 640, 659, 659, 681, 681, 691, 698, 706, 711], "ζ = 1/2": [51, 51, 51, 51, 86, 86, 107, 107, 107, 107, 166, 166, 172, 172, 224, 224, 224, 224, 307, 307, 307, 307, 314, 314, 357, 357, 364, 364, 364, 364, 453, 453, 453, 453, 494, 494, 494, 494, 540, 540, 540, 540, 580, 580, 638, 638, 671, 671, 671, 671, 694, 694, 709, 709]}}, "density_of_states": {"bin_width_cm-1": 40, "percent_of_modes": [0, 8, 8, 6, 3, 7, 4, 9, 3, 7, 0, 6, 9, 5, 7, 4, 6, 7]}, "mean_frequency_cm-1": 376, "mean_frequency_by_element_cm-1": {"Bi": 90, "Ga": 239, "Se": 323, "O": 455}, "debye_temperature_of_the_mean_frequency_K": 721, "widest_gap_cm-1": 28, "branch_groups": [{"branches": 30, "range_cm-1": [0, 408], "kinetic_energy_percent": {"O": 49, "Bi": 20, "Ga": 18, "Se": 13}}, {"branches": 24, "range_cm-1": [436, 716], "kinetic_energy_percent": {"O": 89}}], "zero_point_energy_meV_per_atom": 69.9, "vibrational_free_energy_meV_per_atom": {"50 K": 70, "100 K": 68, "200 K": 59, "298 K": 42, "600 K": -43, "1000 K": -210}, "vibrational_entropy_J_per_K_mol_atoms": {"50 K": 1.7, "100 K": 5.2, "200 K": 12.6, "298 K": 19.2, "600 K": 33.9, "1000 K": 46.0}, "isochoric_heat_capacity_J_per_K_mol_atoms": {"50 K": 3.3, "100 K": 7.4, "200 K": 14.3, "298 K": 18.5, "600 K": 22.9, "1000 K": 24.2}, "isochoric_specific_heat_at_298_K_J_per_g_K": 0.367, "mean_on_site_force_constant_N_per_m": {"Bi": 141, "Ga": 299, "Se": 626, "O": 225}, "rms_displacement_along_one_axis_at_298_K_Å": {"Bi": 0.079, "Ga": 0.069, "Se": 0.059, "O": 0.082}, "rms_displacement_along_one_axis_at_0_K_Å": {"Bi": 0.032, "Ga": 0.037, "Se": 0.032, "O": 0.055}, "rms_displacement_by_axis_at_298_K_Å": {"Bi": {"c": 0.076, "perpendicular to c": 0.081}, "Ga": {"c": 0.082, "perpendicular to c": 0.062}, "Se": {"c": 0.065, "perpendicular to c": 0.056}, "O": {"c": 0.087, "perpendicular to c": 0.079}}}, "structure": {"cell": {"a": 5.015, "c": 9.937}, "sites": [["Bi", "2b", 0, 0, 0], ["Ga", "2c", "1/3", "2/3", 0.25], ["Se", "2d", "2/3", "1/3", 0.25], ["O", "12i", 0.0238, 0.3875, 0.6459]], "relaxed_in": "r²SCAN", "starting_structure": "a calculated one from the Alexandria database"}, "ground_state": {"method": "r²SCAN", "program": "dft", "energy_above_hull_meV_per_atom": 58, "magnetic_order": "none"}, "notes_on_the_results": {"notes": ["The optical frequencies at Γ are without the shift of the longitudinal modes, which takes none above the highest.", "The zone's boundary is listed only where a wave doubles the cell. The softest mode there has 62% of its kinetic energy on Bi, 15% on Ga and 15% on O, and moves the atoms mostly perpendicular to c.", "The remaining notes are on the crystal's structure and ground state.", "Without spin–orbit coupling, a wide gap in r²SCAN of an oxide of Bi is typically within about 10% of the measured edge of absorption."]}, "run_times": {"this_property": ["r²SCAN single point (18 atoms, 144 k-points): 14 s on 4 vCPUs (AMD EPYC).", "r²SCAN single point, 47 runs: from 13 s (18 atoms, 144 k-points) to 79 s (36 atoms, 72 k-points) on 16 vCPUs, summing to 22 min.", "r²SCAN DFPT permittivity and Born charges with their ground state (18 atoms, 75 k-points, further k-points of its own for the field's response): 21 s on 16 vCPUs (AMD EPYC).", "phonopy, phonon spectrum and thermal properties from given force constants (18 atoms): 6 s on 4 vCPUs (AMD EPYC).", "phonopy, phonon density of states from given force constants (18 atoms): 4 s on 4 vCPUs (AMD EPYC).", "phonopy, phonon dispersion from given force constants (18 atoms): 2 s on 4 vCPUs (AMD EPYC).", "Together these used 6.1 vCPU-hours."]}}